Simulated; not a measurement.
{"what": "The passage of one K atom through monolayer 1T-HfS₂ with no defect.", "series": ["Metals through monolayer 1T-HfS₂ with no defect (the metal changes)", "K through openings in monolayer 1T-HfS₂ (the opening changes)", "K through sheets with no defect (the sheet changes)"], "method": "Plane-wave PAW DFT in our DFT code, with a smooth cutoff about 330 eV, Gaussian smearing of 0.01 eV, a dipole correction and a search for lower electronic states at each minimum and top. Structures, and every value that names no other method, are from r²SCAN+rVV10 on Γ alone, at its own lattice constant. The values of HSE06+rVV10, rev-vdW-DF2, RPBE are single points at those structures, and not their own minima or saddles. HSE06's rVV10 has our DFT code's own fitted damping. RPBE has no dispersion. Each value under energies includes the change that r²SCAN+rVV10 gave on a Γ-centred 3×3 k-mesh. The periodic cell is neutral, with one guest, and the sheet free-standing, with no substrate, metal film or field. Energies are static, with no zero-point or thermal terms, and with collinear spin and no spin–orbit coupling.", "search": "The learned potential PET-MAD-S 1.6 proposed the structures: it dropped the atom on up to ten spots of each face (or of one, where they're alike) and put it at 16 random places in the sheet, all within 2.4 Å of the cell's middle, and relaxed 6 ways through, of which 2 had their minima relaxed in DFT. The minima and tops given here were then relaxed in r²SCAN+rVV10, with every atom free and the cell fixed, the tops by a climbing elastic band. The atom was also dropped on any of the usual sites that those lacked in r²SCAN+rVV10 itself. The path is the lowest over all those hops, which may be joined through copies by symmetry. Hops that looked far lower than the highest weren't climbed. No path was tried on which the atom stays behind in place of one of the sheet's, so a lower route may exist. The landings and the path were chosen on the coarser k-mesh. In choosing the deepest minimum, one more within 0.15 eV of the lowest was also compared on the finer one.", "lab_check": "The barriers are unchecked, as we found no measured one for a metal's passage through a known opening. Against related measurements, mostly on supported sheets or bulk crystals, r²SCAN+rVV10 missed two of our marks. Taking a top under the free atom's energy plus 0.3 eV as passable, it gave 4 of 5 reported outcomes (3 of them inferred with DFT's help), but not the only one that was blocked, Au at bilayer silica. For K on graphene it gave a binding 46% (0.46 eV) stronger, and a height just over 7% lower, than those on graphite, against marks of 25% and 7%. It met our marks on 6 bond lengths in graphene's holes (1.2% off on average; 4 are EXAFS fits of N-doped carbon powders) and on adatoms' sites and magnetism (5 of 6 right, but not Co's site).", "known_errors": "The search can miss a lower path or minimum. A second one, with other random starts and twice the effort, moved 5 of 58 random cases' barriers by over 0.1 eV: one down by 0.4 eV (53%), and four up by 8 to 14%. Another learned potential led DFT to a barrier over 0.1 eV lower in 2 of 27 (by 4 to 5%), and to such a deeper minimum in 1 of 28 (by 7% of its binding). Cells about twice as large moved 10 barriers by 0.05 eV on average (1.5% of their mean, but 45% of the smallest), and their binding energies by up to 7%, though the cases that depend most on the k-mesh weren't among them. In 4 cases VASP, on the same structures, differed by up to 0.02 eV in the barrier (at most 8%) and up to 0.13 eV in the binding energy (29% of that one).", "definitions": "A minimum counts if the guest has pulled none of the sheet's atoms from its place, or else only where no other was found. A landing is the lowest such one that an atom dropped from that side relaxed into, which can lie within the sheet, or at which the proposed paths stopped at over 1.9 Å from the middle on that side, if the way from there has the same top. A barrier is the path's top over that landing, so it leaves out the energy to get away again afterwards. The binding energy is the free atom's and the empty sheet's, less that of the deepest minimum that counts, which needn't lie on the path. A height is over the sheet's middle plane, as that lies about the atom. The solid metal is bcc K.", "doubts": ["Some of these results are doubtful; see the notes after them."], "empty_sheet": {"cell": "Hf16S32", "unstrained_lattice_constant_A": 3.633, "faces_are_alike": true, "widest_straight_channel_radius_to_the_nuclei_A": 1.21, "cell_moment_muB": {"r²SCAN+rVV10": 0.0, "HSE06+rVV10": 0.0, "rev-vdW-DF2": 0.0, "RPBE": 0.0}, "highest_filled_and_lowest_empty_level_from_the_upper_vacuum_eV": {"r²SCAN+rVV10": [-6.69, -5.09], "HSE06+rVV10": [-7.04, -4.94]}}, "free_atom_moment_muB": {"r²SCAN+rVV10": 1.0, "HSE06+rVV10": 1.0, "rev-vdW-DF2": 1.0, "RPBE": 1.0}, "energies": {"barrier_from_above_eV": {"r²SCAN+rVV10": 7.02, "HSE06+rVV10": 7.08, "rev-vdW-DF2": 6.4, "RPBE": 6.32}, "binding_energy_eV": {"r²SCAN+rVV10": 2.8, "HSE06+rVV10": 2.66, "rev-vdW-DF2": 2.65, "RPBE": 2.34}, "top_over_the_free_atom_eV": {"r²SCAN+rVV10": 4.22, "HSE06+rVV10": 4.42, "rev-vdW-DF2": 3.75, "RPBE": 3.99}, "deepest_minimum_over_the_solid_metal_eV": {"r²SCAN+rVV10": -1.88}, "top_over_the_solid_metal_eV": {"r²SCAN+rVV10": 5.14}}, "agreement": {"barrier_from_above": "The 4 functionals span 0.76 eV (11% of r²SCAN+rVV10's value), and agree on the sign.", "binding_energy": "The 4 functionals span 0.46 eV (16% of r²SCAN+rVV10's value), and agree on the sign.", "top_over_the_free_atom": "The 4 functionals span 0.67 eV (16% of r²SCAN+rVV10's value), and agree on the sign."}, "rates": {"about": "log₁₀ of the passages a second of an atom at the upper landing, by Arrhenius's law with an assumed, and not calculated, attempt frequency of 10¹³ per second. It leaves out getting away on the far side, and the atom's leaving by easier ways.", "at_100_C": {"r²SCAN+rVV10": -81.8, "HSE06+rVV10": -82.6, "rev-vdW-DF2": -73.4, "RPBE": -72.4, "spread_in_decades": 10.3}, "at_400_C": {"r²SCAN+rVV10": -39.6, "HSE06+rVV10": -40.0, "rev-vdW-DF2": -34.9, "RPBE": -34.3, "spread_in_decades": 5.7}}, "landing_from_above": {"height_A": 3.72, "nearest_neighbours_A": {"S": [3.08, 3.08, 3.08]}, "guest_hirshfeld_moment_muB": 0.0, "guest_bader_charge_e": 0.9, "largest_move_of_a_sheet_atom_A": 0.08, "cell_moment_muB": {"r²SCAN+rVV10": 1.0, "HSE06+rVV10": 1.0, "rev-vdW-DF2": 1.0, "RPBE": 1.0}, "about_the_moments": "On the finer k-mesh r²SCAN+rVV10 gives the cell 0.34 μB, so these moments, and the splitting of any levels, come partly from the coarser one.", "highest_filled_and_lowest_empty_level_from_the_upper_vacuum_eV": {"r²SCAN+rVV10": [-3.94, -3.87], "HSE06+rVV10": [-3.97, -3.72]}}, "top_of_the_path": {"height_A": -0.51, "nearest_neighbours_A": {"Hf": [2.69, 3.15, 3.16, 3.9, 3.92], "S": [2.71, 2.98, 2.98, 3.04, 3.22, 3.23]}, "guest_hirshfeld_moment_muB": 0.0, "guest_bader_charge_e": 0.73, "sheet_bonds_opened": ["Hf–S from 2.54 to 4.83 Å", "Hf–S from 2.54 to 5.20 Å", "Hf–S from 2.54 to 4.81 Å"], "largest_move_of_a_sheet_atom_A": 1.76, "cell_moment_muB": {"r²SCAN+rVV10": 1.0, "HSE06+rVV10": 1.0, "rev-vdW-DF2": 1.0, "RPBE": 1.0}, "about_the_moments": "On the finer k-mesh r²SCAN+rVV10 gives the cell 0.33 μB, so these moments, and the splitting of any levels, come partly from the coarser one.", "highest_filled_and_lowest_empty_level_from_the_upper_vacuum_eV": {"r²SCAN+rVV10": [-5.06, -4.9], "HSE06+rVV10": [-5.11, -4.74]}, "energy_of_bending_the_sheet_alone_eV": 4.82}, "path": {"about": "From above to below, in r²SCAN+rVV10, without the finer mesh. Energies count from the landing from above, and the images' include the smearing's entropy.", "steps": [{"minimum_eV": 0.0, "height_A": 3.72, "nearest_neighbours_A": {"S": [3.08, 3.08, 3.08]}}, {"hop": "climbed", "top_eV": 6.5, "images_height_A": [3.72, 3.81, 3.92, 3.61, 1.79, -0.51, -3.24, -3.79, -3.72], "images_eV": [0.0, 0.06, 1.03, 3.22, 5.87, 6.5, 4.18, 1.29, 0.0], "images_cell_moment_muB": [1.0, 1.0, 1.0, 1.0, 1.0, 1.0, 1.0, 1.0, 1.0]}, {"minimum_eV": 0.0, "height_A": -3.72, "nearest_neighbours_A": {"S": [3.08, 3.08, 3.08]}}]}, "structures": {"about": "Cartesian positions in Å, from r²SCAN+rVV10, of the guest and of 24 of the sheet's atoms about its way.", "cell": [[14.533, 0.0, 0.0], [-7.267, 12.586, 0.0], [0.0, 0.0, 17.0]], "empty": ["Hf -0.91 1.57 0.00", "S 0.91 0.52 1.44", "S -0.91 -0.52 -1.44", "S -0.91 3.67 1.44", "S -2.72 2.62 -1.44", "Hf 2.73 -4.72 0.00", "Hf 0.91 -1.57 0.00", "S 2.73 -2.62 1.44", "S 0.91 -3.67 -1.44", "Hf 2.72 1.57 0.00", "S 4.54 0.53 1.44", "S 2.73 -0.52 -1.44", "Hf 0.91 4.72 0.00", "S 2.72 3.67 1.44", "S 0.91 2.62 -1.44", "Hf 4.54 -1.57 0.00", "S 4.54 2.62 -1.44", "Hf -4.54 1.57 0.00", "S -2.73 0.53 1.44", "S -4.54 -0.52 -1.44", "Hf -0.91 -4.72 0.00", "Hf -2.72 -1.57 0.00", "S -0.91 -2.62 1.44", "S -2.72 -3.67 -1.44"], "landing_from_above": ["K -0.91 -0.52 3.68", "Hf -0.91 1.59 -0.07", "S 0.90 0.52 1.41", "S -0.91 -0.52 -1.47", "S -0.91 3.64 1.43", "S -2.74 2.63 -1.45", "Hf 2.73 -4.73 0.01", "Hf 0.93 -1.58 -0.08", "S 2.70 -2.61 1.43", "S 0.91 -3.69 -1.45", "Hf 2.75 1.59 -0.02", "S 4.53 0.52 1.45", "S 2.74 -0.51 -1.47", "Hf 0.91 4.72 0.01", "S 2.72 3.66 1.47", "S 0.92 2.63 -1.45", "Hf 4.55 -1.58 0.01", "S 4.56 2.63 -1.42", "Hf -4.57 1.59 -0.01", "S -2.72 0.52 1.42", "S -4.55 -0.51 -1.47", "Hf -0.91 -4.75 -0.01", "Hf -2.74 -1.59 -0.08", "S -0.91 -2.61 1.43", "S -2.72 -3.69 -1.45"], "top_of_the_path": ["K 0.89 0.10 -0.51", "Hf -0.89 2.09 1.17", "S 0.91 0.99 2.40", "S -1.00 -1.09 -2.47", "S -1.06 4.21 2.22", "S -2.37 2.68 -0.90", "Hf 2.77 -4.89 -0.26", "Hf 0.91 -2.37 -1.57", "S 2.42 -2.54 0.56", "S 0.91 -4.59 -2.20", "Hf 2.70 2.09 1.16", "S 4.37 0.23 1.25", "S 2.81 -1.08 -2.46", "Hf 0.91 5.11 0.66", "S 2.87 4.21 2.22", "S 0.91 2.82 -0.45", "Hf 4.40 -1.64 -0.68", "S 4.19 2.67 -0.90", "Hf -4.46 1.53 0.08", "S -2.55 0.23 1.25", "S -4.57 -0.33 -1.62", "Hf -0.95 -4.90 -0.26", "Hf -2.59 -1.64 -0.68", "S -0.61 -2.54 0.55", "S -2.85 -3.93 -1.72"]}, "notes_on_the_results": {"doubts": ["The finer k-mesh moved r²SCAN+rVV10's barrier from 6.50 to 7.02 eV, so it probably depends on the cell's size too. On that mesh the guest leaves a band partly filled, which at this coverage costs an energy that a lone atom wouldn't pay."]}, "run_times": ["relaxation with r²SCAN+rVV10 in our DFT code (3 atoms): 8 s on 8 vCPUs (AMD EPYC).", "starting structures, relaxed by the learned potential PET-MAD-S 1.6 (48 atoms): 26 s on 4 vCPUs (AMD EPYC).", "r²SCAN+rVV10 relaxations in our DFT code, with searches for lower electronic states, 6 runs (48 to 49 atoms): 41 to 188 s each on 16 vCPUs (AMD EPYC, AMD EPYC 9755, Intel Xeon).", "a search for resting places and paths, by the learned potential PET-MAD-S 1.6 (49 atoms): 634 s on 8 vCPUs (AMD EPYC).", "r²SCAN+rVV10 climbing elastic band in our DFT code, with a search for lower electronic states at its top, 2 runs (49 atoms): 355 to 640 s each on 16 vCPUs (AMD EPYC, Intel Xeon).", "single points in our DFT code, with searches for lower electronic states, by r²SCAN+rVV10, rev-vdW-DF2, RPBE, 5 runs (1 to 49 atoms): 65 to 705 s each on 16 vCPUs (AMD EPYC, Intel Xeon, Intel Xeon 6975P-C).", "HSE06+rVV10 single point in our DFT code, started from r²SCAN+rVV10's, with searches for lower electronic states, 2 runs (49 atoms): 687 to 1,511 s each on 16 vCPUs (Intel Xeon).", "single points in our DFT code, with searches for lower electronic states, by r²SCAN+rVV10 (48 atoms): 55 s on 16 vCPUs (Intel Xeon).", "HSE06+rVV10 single point in our DFT code, started from r²SCAN+rVV10's, with searches for lower electronic states, 2 runs (1 to 48 atoms): 12 to 24 s each on one H200.", "r²SCAN+rVV10 relaxation of the solid metal in our DFT code (1 atoms): 13 s on 8 vCPUs (AMD EPYC)."]}